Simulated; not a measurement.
{"formula": "TaVB", "space_group": "Pnma", "property": "plasma frequency and Fermi velocity", "method": {"name": "r²SCAN", "program": "The DFT code and BoltzTraP2 26.3.1", "known_error": "In our tests on 28 metals, its plasma frequencies missed the measured ones by 13% in the median and were mostly too high, most of all in the magnets Fe and FeSn, at 1.7 and 2.6 times the measured."}, "notes": ["BoltzTraP2 interpolated the bands from 600 irreducible k-points. The sums over the Fermi surface are at 300 K, without spin–orbit coupling. The plasma frequency is Drude's, unscreened. All electrons are taken to have one mean free path λ, which isn't calculated. Correlations that make electrons heavier are left out."], "structure": {"cell": {"a": 6.068, "b": 3.187, "c": 7.429}, "sites": [["Ta", "4c", 0.0389, 0.25, 0.1699], ["V", "4c", 0.1344, 0.25, 0.5559], ["B", "4c", 0.2589, 0.25, 0.8591]], "relaxed_in": "r²SCAN", "starting_structure": "a calculated one from the Alexandria database"}, "values": {"plasma_frequency_eV": 3.45, "rms_fermi_velocity_1e5_m_per_s": 3.12, "resistivity_times_mean_free_path_1e-16_ohm_m2": 14.0, "lowest_plasma_frequency_eV": 2.81, "highest_plasma_frequency_eV": 4.33, "resistivity_times_mean_free_path_along_best_axis_1e-16_ohm_m2": 8.89, "resistivity_times_mean_free_path_along_worst_axis_1e-16_ohm_m2": 21.0}, "ground_state": {"method": "r²SCAN", "program": "dft", "energy_above_hull_meV_per_atom": 51, "magnetic_order": "none"}, "notes_on_the_results": {"notes": ["The plasma frequency is 4.33 eV along b, 3.01 along a and 2.81 along c, with a root mean square of 3.45. On their own k-mesh, these sums have 0.56 states per eV and atom at the Fermi level.", "The resistivity times λ is 8.89 × 10⁻¹⁶ Ω m² along b, 18.5 along a and 21.0 along c, with a harmonic mean of 14.0."]}, "run_times": {"this_property": ["r²SCAN single point with band energies, 5 runs (12 atoms, 320 k-points): from 7 s (bands at 105 k-points) to 13 s (bands at 600 k-points) on 16 vCPUs (AMD EPYC), summing to 48 s.", "BoltzTraP2, band interpolation and Boltzmann transport, 3 runs (12 atoms, 8 bands): from 3 s (105 irreducible k-points) to 5 s (600 irreducible k-points) on 4 vCPUs (AMD EPYC), summing to 12 s.", "Together these used 14 vCPU-minutes."]}}